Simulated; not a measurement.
{"formula": "VS2", "space_group": "P6_3/mmc", "property": "magnetic ground state among collinear orders", "method": {"name": "r²SCAN+rVV10", "program": "dft", "known_error": "On insulators without a U in our tests, it told rightly whether a magnet has a net moment or is an antiferromagnet in 124 of 135, missed measured ordered moments by 0.4 μB on average, and gave an order to 9 of 22 that really have none. Its competing phases and elements may have used one too. Put on one zero, their energies agreed within 0.13 meV per atom in nine of ten, but about one magnetic run in fifty ended in another state."}, "notes": ["The moments are spins alone, and a site's is that within a sphere whose radius is about 0.4 of its atom's shortest bond."], "caution": "Some of these results are doubtful; see the notes after them.", "structure": {"cell": {"a": 3.174, "c": 12.196}, "sites": [["V", "2c", "1/3", "2/3", 0.25], ["S", "4f", "1/3", "2/3", 0.6286]], "relaxed_in": "r²SCAN+rVV10", "starting_structure": "a calculated one from the Alexandria database"}, "values": {"magnetic_order": "antiferromagnetic", "kind_of_order_is_decided_in_this_method": true, "net_moment_μB_per_formula_unit": 0.0, "site_moments_μB": {"V": [0.92, -0.92], "S": [0.06, -0.06]}, "list_of_orders": [{"order": "the ground state's order (spins opposed in none of the V–V pairs at 3.17 Å and half at 6.35 Å)", "energy_meV_per_magnetic_atom": -1.4}, {"order": "spins opposed in none of the V–V pairs at 3.17 Å and 1/4 at 6.35 Å", "energy_meV_per_magnetic_atom": -0.7}, {"order": "parallel spins", "energy_meV_per_magnetic_atom": 0}, {"order": "spins opposed in 1/3 of the V–V pairs at 3.17 Å and 3/4 at 6.35 Å (0.3 to 0.9 μB on V)", "energy_meV_per_magnetic_atom": 39}]}, "ground_state": {"method": "r²SCAN+rVV10", "program": "dft", "energy_above_hull_meV_per_atom": 14}, "notes_on_the_results": {"notes": ["By their coarse meshes of k-points, the list's energies can be several meV off.", "Spins are parallel out to 6.35 Å, and opposed in all of the V–V pairs at 6.37 Å and in all at 7.11 Å. The spins form alternating (001) layers, 6.1 Å apart.", "This is the lowest state found from ten collinear starts. The list's distances and energies, per V, are from rougher runs with fewer k-points, on the structure relaxed from parallel spins. With the two compared states relaxed and with the full k-points, this state lies 1.4 meV per V below parallel spins. The list leaves out further states, from +97 up.", "Calculated moments can open a gap as narrow as this crystal's in one that is really a metal, as r²SCAN's do in TaSe₂, though a real gap may also be wider."]}}